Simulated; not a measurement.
{"reaction": "Hf(nPr)(NMe2)3 → Hf(NMe2)3 + nPr", "what": "Loss of nPr from tris(dimethylamido)(propyl)hafnium as a radical, in the gas", "ligands": {"nPr": "propyl", "NMe2": "dimethylamido"}, "about": "Each species is calculated as one uncharged molecule in vacuum, in its lowest form found, whatever its form in a real solid, liquid or vapour. Molecules are chosen to fill series, and some have never been made.", "series": ["Loss of nPr from M(nPr)(NMe2)3 as a radical, in the gas", "Loss of X from Hf(NMe2)3X as a radical, in the gas", "Loss of nPr from Hf(nPr)Z3 as a radical, in the gas"], "method": {"program": "The DFT code, in Gaussian basis sets, with all electrons and scalar relativity (X2C).", "structures": "Shapes, conformers and spins were searched with the learned potential OrbMol-v2. The lowest few of each spin were then relaxed in PBE0-D3(BJ), which also gave the harmonic vibrations. That used x2c-TZVPPall on C and H, and the energies' basis on other atoms.", "energies": "Single points on those structures, each with a search for lower electronic states, in x2c-TZVPPall (quadruple zeta from K on) with added diffuse functions, and with no counterpoise correction. Open shells are unrestricted, and so is a singlet where that lowers it. Each species has the spin that is lowest in ωB97M-V, which is the main method. ωB97M(2) is a double hybrid. Its second-order term can fail badly for a partly filled d shell, above all in the first row.", "CCSD(T)": "On restricted Hartree–Fock orbitals, in x2c-TZVPPall, plus MP2's change on going to x2c-QZVPPall with added diffuse functions. Hf to Hg instead have cc-pwCVTZ-PP and cc-pwCVQZ-PP, with core potentials. The valence is correlated, with any shells just under it, and the rest is frozen. It isn't extrapolated to a complete basis.", "thermal_terms": "An ideal gas at 1 bar, of rigid rotors with PBE0-D3(BJ)'s unscaled harmonic vibrations. The entropy of modes under about 100 cm⁻¹ is damped by Grimme's formula. Only one conformer counts, so entropies and free energies of floppy molecules are rough. All the methods share these terms, and the spin–orbit shift.", "charges_and_bond_orders": "Intrinsic charges and spin populations come from the DFT code's own form of intrinsic atomic orbitals, and bond orders are Wiberg–Mayer indices in similar orbitals.", "spin_orbit_coupling": "Its shift is that of self-consistent two-component PBE0, in a triple-zeta basis with spin–orbit core potentials on heavy atoms. A light degenerate radical has its first-order lowering instead, and a free F, Cl or Br atom has its hydride's shift plus that lowering (an atom's from the DFT code's built-in PBE atom)."}, "check_against_measurements": "This reaction counts as unchecked, as the check had too few cases like it. On 30 measured transition metals' bond enthalpies (nearly all to F, Cl or methyl, and none of them to Zr or Hf), ωB97M-V is off by a mean of 18 kJ/mol (4.8%), and passes the marks that were set beforehand.", "check_of_the_search": "Of 139 random reactions that were searched again, with 2.5 times the effort and other random starts, 0 of 263 species and 2 of 32 saddles came out over 4 kJ/mol lower. The largest fall in a barrier was 41 kJ/mol (13%). The reaction enthalpies moved by a mean of 0.1 kJ/mol (0.04%). That leaves out 1 whose repeat hadn't ended.", "products_less_reactants": {"enthalpy_at_298_K_kJ_per_mol": {"ωB97M-V": 321.9, "PBE0-D3(BJ)": 301.5, "r²SCAN-D4": 286.4, "ωB97M(2)": 321.1, "CCSD(T)": 315.0}, "agreement": "The 5 values agree on its sign. They span 35 kJ/mol, or 11% of ωB97M-V's.", "its_parts_kJ_per_mol": {"ωB97M-V electronic energy": 330.0, "spin–orbit shift": 0.4, "PBE0-D3(BJ) zero-point energy": -10.7, "heating to 298 K": 2.2}, "PBE0-D3(BJ)_entropy_at_298_K_J_per_mol_K": 194, "ωB97M-V_Gibbs_energy_at_1_bar_kJ_per_mol": {"298 K": 264, "500 K": 223, "700 K": 183}, "D3(BJ)_dispersion's_part_of_PBE0's_value_kJ_per_mol": 22.9}, "the_broken_bond_in_PBE0-D3(BJ)": {"ligand": "nPr", "distances_Å": {"Hf–C": 2.248}, "bond_order": 0.77, "relaxed_force_constant_N_per_m": 170, "ligand's_intrinsic_charge_e": -0.44, "ligand's_Bader_charge_e": -0.6, "electronic_energy_to_part_the_unrelaxed_fragments_kJ_per_mol": 358, "their_relaxation_afterwards_kJ_per_mol": {"the rest": -6, "the ligand": -42}}, "ceilings_on_the_rate": {"method": "A rough ceiling, as no path was searched: the equilibrium constant, times the rate at which the two products would rejoin if every collision of hard spheres 5 Å across did so, and at most kT/h. A barrier to rejoining, a change of spin or the need to line up makes the real rate lower, perhaps by powers of ten. It's the forward rate alone, in the high-pressure limit, so a small molecule at a reactor's pressure can be far slower, and a surface far faster. The rates aren't checked against measurements, and an error of 10 kJ/mol changes one 8-fold at 300 °C. The methods share their entropies, whose error can be tenfold too, and isn't in the spread.", "200 °C": {"log10_of_the_rate_per_s": {"ωB97M-V": -15.5, "PBE0-D3(BJ)": -13.2, "r²SCAN-D4": -11.5, "ωB97M(2)": -15.4, "CCSD(T)": -14.7}, "spread_across_methods_in_powers_of_ten": 3.9, "in_ωB97M-V": {"set_by": "the products' parting", "ΔH_kJ_per_mol": 321, "log10_of_the_prefactor_of_exp(−ΔH/RT)_per_s": 19.9}}, "300 °C": {"log10_of_the_rate_per_s": {"ωB97M-V": -9.3, "PBE0-D3(BJ)": -7.4, "r²SCAN-D4": -6.0, "ωB97M(2)": -9.2, "CCSD(T)": -8.6}, "spread_across_methods_in_powers_of_ten": 3.2, "in_ωB97M-V": {"set_by": "the products' parting", "ΔH_kJ_per_mol": 320, "log10_of_the_prefactor_of_exp(−ΔH/RT)_per_s": 19.9}}, "400 °C": {"log10_of_the_rate_per_s": {"ωB97M-V": -4.9, "PBE0-D3(BJ)": -3.3, "r²SCAN-D4": -2.2, "ωB97M(2)": -4.8, "CCSD(T)": -4.4}, "spread_across_methods_in_powers_of_ten": 2.8, "in_ωB97M-V": {"set_by": "the products' parting", "ΔH_kJ_per_mol": 318, "log10_of_the_prefactor_of_exp(−ΔH/RT)_per_s": 19.8}}}, "species": [{"species": "Hf(nPr)(NMe2)3", "name": "tris(dimethylamido)(propyl)hafnium", "formula": "C9H25HfN3", "spin": "singlet", "starts_relaxed": {"by the learned potential": 40, "by DFT, until clearly higher": 2}, "in_PBE0-D3(BJ)": {"bonds_to_the_centre": [{"ligand": "nPr", "count": 1, "distances_Å": {"Hf–C": 2.248}, "bond_order": 0.77, "relaxed_force_constant_N_per_m": 170, "ligand's_intrinsic_charge_e": -0.44}, {"ligand": "NMe2", "count": 3, "distances_Å": {"Hf–N": 2.023}, "bond_order": 1.0, "relaxed_force_constant_N_per_m": 311, "ligand's_intrinsic_charge_e": -0.3}], "angles_degrees": {"C–Hf–N": [105, 107, 108], "N–Hf–N": [112]}, "centre's_charge_e": {"intrinsic": 1.35, "Bader": 2.38}, "dipole_moment_D": 1.29, "highest_filled_level_eV": -6.0, "orbital_gap_eV": 5.7, "zero_point_energy_kJ_per_mol": 881.8, "entropy_at_298_K_J_per_mol_K": 627, "strongest_harmonic_infrared_bands_[cm⁻¹,km/mol]": [[984, 341], [1295, 164], [2969, 617], [3005, 311], [3050, 130]], "atoms_Å": "Hf 0.000 0.000 0.000; C 3.574 -0.248 1.046; C 2.545 -1.136 1.729; C 1.174 -0.473 1.857; H 4.548 -0.736 0.972; H 3.258 0.029 0.035; H 3.709 0.684 1.602; H 2.456 -2.075 1.172; H 2.937 -1.420 2.714; H 1.278 0.459 2.435; H 0.517 -1.108 2.472; C -2.448 1.937 0.549; N -1.792 0.662 0.664; C -2.555 -0.289 1.436; H -2.628 2.393 1.534; H -1.841 2.631 -0.036; H -3.424 1.849 0.051; H -2.731 0.061 2.463; H -2.026 -1.247 1.514; H -3.534 -0.497 0.983; C 1.254 2.649 -0.269; N 1.008 1.434 -1.009; C 1.630 1.440 -2.305; H 0.851 3.533 -0.783; H 0.781 2.609 0.721; H 2.327 2.819 -0.102; H 2.723 1.548 -2.232; H 1.419 0.511 -2.838; H 1.265 2.269 -2.928; C -1.288 -2.537 -1.403; N -0.158 -1.716 -1.062; C 1.086 -2.253 -1.559; H -1.195 -3.554 -0.993; H -2.212 -2.104 -1.014; H -1.403 -2.638 -2.492; H 1.090 -2.334 -2.655; H 1.932 -1.612 -1.281; H 1.298 -3.251 -1.151"}}, {"species": "Hf(NMe2)3", "name": "tris(dimethylamido)hafnium", "formula": "C6H18HfN3", "spin": "doublet", "⟨S²⟩_in_ωB97M-V": 0.752, "starts_relaxed": {"by the learned potential": 32, "by DFT, until clearly higher": 1}, "in_PBE0-D3(BJ)": {"bonds_to_the_centre": [{"ligand": "NMe2", "count": 3, "distances_Å": {"Hf–N": 2.024}, "bond_order": 1.01, "relaxed_force_constant_N_per_m": 302, "ligand's_intrinsic_charge_e": -0.33}], "angles_degrees": {"N–Hf–N": [120]}, "centre's_charge_e": {"intrinsic": 0.98, "Bader": 1.86}, "centre's_intrinsic_spin_population": 1.04, "dipole_moment_D": 0.32, "highest_filled_level_eV": -4.0, "orbital_gap_eV": 3.04, "zero_point_energy_kJ_per_mol": 639.5, "entropy_at_298_K_J_per_mol_K": 534, "strongest_harmonic_infrared_bands_[cm⁻¹,km/mol]": [[984, 354], [1293, 151], [2971, 678], [3010, 225], [3069, 131]], "atoms_Å": "Hf 0.000 0.000 0.000; C 2.575 1.302 -0.858; N 1.780 0.101 -0.957; C 2.414 -0.897 -1.779; H 2.723 1.781 -1.837; H 3.569 1.097 -0.437; H 2.100 2.036 -0.198; H 3.382 -1.215 -1.366; H 2.600 -0.523 -2.796; H 1.783 -1.784 -1.875; C -2.120 1.656 1.350; N -0.992 1.705 0.450; C -0.739 3.041 -0.024; H -1.969 2.306 2.224; H -3.052 1.972 0.860; H -2.275 0.643 1.735; H 0.094 3.054 -0.732; H -1.612 3.456 -0.546; H -0.493 3.728 0.798; C -0.179 -3.003 0.102; N -0.945 -1.782 0.170; C -2.350 -2.036 0.350; H 0.892 -2.793 0.006; H -0.301 -3.609 1.011; H -0.474 -3.627 -0.754; H -2.553 -2.567 1.292; H -2.920 -1.104 0.363; H -2.756 -2.652 -0.465"}}, {"species": "nPr", "name": "propyl radical", "formula": "C3H7", "smiles": "[CH2]CC", "spin": "doublet", "⟨S²⟩_in_ωB97M-V": 0.753}], "run_times": ["search over shapes, conformers and spins, with the learned potential OrbMol-v2, 3 runs (10 to 38 atoms): 22 to 522 s each on 4 vCPUs (AMD EPYC).", "PBE0-D3(BJ) relaxations and vibrations, in the DFT code, 2 runs (28 to 38 atoms): 367 to 1,131 s each on 16 vCPUs (AMD EPYC).", "single points in four functionals, with PBE0's charges and bond orders, in the DFT code, 2 runs (28 to 38 atoms): 234 to 321 s each on 16 vCPUs (AMD EPYC).", "PBE0-D3(BJ) relaxations and vibrations, in the DFT code (10 atoms): 15 s on 4 vCPUs (AMD EPYC).", "single points in four functionals, with PBE0's charges and bond orders, in the DFT code (10 atoms): 35 s on 4 vCPUs (AMD EPYC).", "PBE0 single points without and with spin–orbit coupling, in the DFT code (38 atoms): 37 s on 16 vCPUs (AMD EPYC).", "CCSD(T) in a triple-zeta basis, and MP2 in a quadruple-zeta one, in the DFT code (38 atoms): 81 s on one H200.", "PBE0 single points without and with spin–orbit coupling, in the DFT code (28 atoms): 122 s on 8 vCPUs (AMD EPYC).", "CCSD(T) in a triple-zeta basis, and MP2 in a quadruple-zeta one, in the DFT code (28 atoms): 174 s on one H100.", "PBE0 single points without and with spin–orbit coupling, in the DFT code (10 atoms): 13 s on 4 vCPUs (AMD EPYC).", "CCSD(T) in a triple-zeta basis, and MP2 in a quadruple-zeta one, in the DFT code (10 atoms): 22 s on 8 vCPUs (AMD EPYC).", "PBE0-D3(BJ) single points of the two unrelaxed fragments, in the DFT code (28 atoms): 29 s on 16 vCPUs (AMD EPYC)."]}